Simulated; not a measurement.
{"formula": "CsNdS2", "space_group": "R-3m", "property": "band gap under pressure", "method": {"name": "r²SCAN+rVV10, from cells of slightly less and more volume with the shape and atoms relaxed, at 0 K", "program": "our DFT code", "known_error": "In our tests of r²SCAN on nine mostly stiff crystals without moments, the gap's dE/d ln V was on average 1.0 eV from the measured one and its dE/dP 7 meV per GPa, though a soft crystal's error per GPa can be many times that; none of those tests used our PAW files with 4f in the core."}, "notes": ["With 4f held in the core, the band edges are those of the other electrons, and the real crystal may have a 4f level between them.", "The remaining notes are on the crystal's structure and ground state.", "Nd is calculated as trivalent, with its 4f electrons held in the core, so their moment and levels are left out. Its PAW file is pslibrary's, regenerated with an added f projector that was set by agreement with VASP.", "The gap in r²SCAN+rVV10 is usually too narrow, but the 4f levels that are left out, above all Pr's and Tb's, can really lie inside a wide gap, and make the real one narrower still."], "values": {"gap_slope_with_pressure_meV_per_GPa": -40.2, "gap_slope_with_log_volume_eV": 1.78, "least_direct_gap_slope_with_log_volume_eV": 1.84, "hydrostatic_bulk_modulus_GPa": 44.2}, "structure": {"cell": {"a": 4.206, "c": 24.178}, "sites": [["Cs", "3a", 0, 0, 0], ["Nd", "3b", 0, 0, 0.5], ["S", "6c", 0, 0, 0.2296]], "relaxed_in": "r²SCAN+rVV10", "starting_structure": "a calculated one from the Materials Project"}, "ground_state": {"method": "r²SCAN+rVV10", "program": "our DFT code", "energy_above_hull_meV_per_atom": 0, "band_gap_eV": 2.4, "magnetic_order_without_4f_moments": "none"}, "notes_on_the_results": {"notes": ["With 2% less and more volume (steps of 0.02 in ln V), and the shape and atoms relaxed, the pressure changes by +0.92 and −0.85 GPa, which is a bulk modulus of 44.2 GPa. Each 1% of volume changes a by 0.34% and c by 0.32%.", "The r²SCAN+rVV10 gap changes by −37 meV when squeezed and by +34 meV when stretched, so dE/d ln V is 1.78 eV and dE/dP is −40.2 meV per GPa.", "The least direct gap changes by −39 meV when squeezed and by +35 meV when stretched, so its dE/d ln V is 1.84 eV and its dE/dP is −41.6 meV per GPa."]}, "run_times": {"this_property": ["Our DFT code, r²SCAN+rVV10 relaxation in a fixed cell, 5 runs (4 atoms, 392 k-points): from 11 s (1 step) to 15 s (3 steps) on 4 vCPUs (AMD EPYC), summing to 63 s.", "Our DFT code, r²SCAN+rVV10 single point with band energies, 3 runs (4 atoms, bands at 39 k-points): from 9 s to 10 s (both of those: 100 k-points) on 4 vCPUs (AMD EPYC), summing to 28 s.", "Together these used 6.1 vCPU-minutes."]}}